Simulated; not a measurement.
{"formula": "Ag3Mn(PO4)2", "space_group": "P-1", "property": "band gap", "method": {"name": "HSE06, without phonons or spin–orbit coupling", "program": "dft", "known_error": "In our tests on 44 magnetic insulators of 3d metals, HSE06 missed the measured gap, mostly an edge of absorption, by 0.7 eV on average, and was usually too wide."}, "notes": ["Whether the gap is direct is judged in the zone of the magnetic cell, which is twice as large as the crystal's primitive cell and folds its bands.", "Excitations within a partly filled d shell can absorb light far below this gap.", "The remaining notes are on the crystal's structure and ground state.", "r²SCAN+U can choose the wrong magnetic order, or give one to a crystal that really has none."], "structure": {"cell": {"a": 4.773, "b": 5.228, "c": 7.63, "alpha": 83.41, "beta": 85.23, "gamma": 64.31}, "sites": [["Ag", "1a", 0, 0, 0], ["Ag", "2i", 0.3697, 0.3561, 0.1433], ["Mn", "1b", 0, 0, 0.5], ["P", "2i", 0.3537, 0.3035, 0.7011], ["O", "2i", 0.1884, 0.2274, 0.5684], ["O", "2i", 0.2189, 0.2726, 0.8909], ["O", "2i", 0.2935, 0.9079, 0.2976], ["O", "2i", 0.3183, 0.6111, 0.6642]], "relaxed_in": "r²SCAN+U (U = 1.7 eV on Mn)", "starting_structure": "a guess, made by putting other elements into another crystal's structure, and relaxing or resizing it with learned potentials"}, "values": {"band_gap_eV": 2.69, "gap_type": "direct", "least_direct_gap_eV": 2.69, "sizes_of_the_largest_moments_within_atomic_spheres_μB": {"Mn": 3.34}}, "ground_state": {"method": "r²SCAN+U", "program": "dft", "energy_above_hull_meV_per_atom": 0, "band_gap_eV": 1.25, "magnetic_order": "antiferromagnetic"}, "run_times": {"this_property": ["HSE06 single point with band energies (28 atoms, 36 k-points, bands at 9 k-points, spin-polarised): 2.8 min on 16 vCPUs (AMD EPYC)."]}}